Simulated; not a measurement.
{"step": "Cu(iPr-amd)* + H* → Cu* + HiPr-amd*", "abbreviations": {"HiPr-amd": "N,N'-diisopropylacetamidine, C8H18N2", "iPr-amd": "N,N'-diisopropylacetamidinate, C8H17N2"}, "face": "η₂-CuAl(001)", "about": "Part of a network of reactions for the thermal atomic layer deposition of CuAl on itself. The slab was cut from the crystal at rev-vdW-DF2's lattice (a = 12.064, b = 4.085, c = 6.914 Å), and is 11.3 Å thick, with its lowest 70% of atoms held and Al and Cu outermost. That cell is monoclinic, with β = 124.9°. In rev-vdW-DF2 it had the lowest surface energy of 43 endings of 6 low-index faces that aren't polar, each in its smallest cell, at chemical potentials midway between those of the film's equilibria with its two neighbouring solids. In rev-vdW-DF2's tests of this slab with Cl, CO and an adatom, a finer k-mesh than the energies' moved an energy of adsorption by up to 0.02 eV (1.6%), a wider cell (where the site was the same) by 0.01 eV (1.1%), and more held layers by 0.05 eV (3.6%), where the percentages are of those energies' mean size. The film is taken to be this form of the crystal, though it may grow in another, or be amorphous.", "method": "Plane-wave PAW DFT in our DFT code. rev-vdW-DF2 made the structures and vibrations, from starts that learned potentials proposed, and r²SCAN+rVV10, optB88-vdW and RPBE are single points on those structures. optB88-vdW is close kin to rev-vdW-DF2, so their agreement shows little, and RPBE has no dispersion, so it binds large fragments too weakly. A star marks what is adsorbed. Each fragment is alone in its cell on a clean face, where a film that grows is crowded and rough. Energies are electronic, with no zero-point energy unless they say so. The slab is Al72Cu66, with its lowest 96 atoms held, in a cell of 1.48 nm² by 30 Å, with a dipole correction. Its k-mesh is 2×2 shifted for structures and 3×3 shifted for energies, which are extrapolated from a Gaussian smearing of 0.2 eV. Each energy had a search for lower electronic states. rev-vdW-DF2's also tested for a magnet, and the other methods have spin only where it found one. Wavenumbers are with the slab held still, so by the reduced mass the stretch of a bond to one of its atoms is too low, by up to about half where that atom is much the lighter. Reactants and products are each at their lowest found, and apart, from runs that aren't among those timed here. For a metal complex that any cycle doses, a whole silane, H2, O2, O3 and N2O, that is only among the forms in which it lands from the gas. Atoms count as bonded within 1.22 times the sum of their covalent radii plus 0.1 Å, and hollows of different stacking aren't told apart.", "search": "The learned potential PET-MAD began 32 scans, and refined the lowest. Another learned potential climbed from 32 copies of the lowest tops. DFT tried 2 of the lowest paths, and a lower one may exist. Moves between sites and conformers are taken to be faster than the step. One calculator jumped between all these structures, which is the likely cause of any warning on its trajectory's energy.", "known_errors": ["Against 15 barriers of small molecules on Ru, Rh, Ir and NiAl, derived from measurements (three are those of functionals that match molecular beams, one of them RPBE), the mean absolute error was 0.41 eV (46% of the mean size) in rev-vdW-DF2, 0.50 (55%) in r²SCAN+rVV10, 0.35 (39%) in optB88-vdW and 0.16 (18%) in RPBE. On average rev-vdW-DF2 put the 7 from the gas 0.56 eV (77%) too low, the 5 splittings on the surface 0.29 eV (31%) too low and the 3 recombinations 0.28 eV (22%) too high. In rev-vdW-DF2, 29 differences between them of over 0.2 eV (0.87 on average) were 58% off, and 86% had the right sign. So rev-vdW-DF2 missed our pass mark (0.2 eV and 25%, with differences under 50% off and 85% right in sign). RPBE met it. Trends between faces are barely tested. No measured case had a halogen, a precursor or a large ligand, or was on Mo or a silicide.", "In all 26 whole reactions that were checked against tabulated enthalpies (of metal halides, carbonyls and RuO₄), all four methods put the way from the gaseous precursor to the film too far uphill, by a mean 1.6 to 1.9 eV a molecule (47% to 57% of the mean size). Their spread doesn't show this error, and how it's shared among the steps is unknown.", "A random 162 steps were searched again on PET-MAD alone, about three times as hard and from another seed. In rev-vdW-DF2 its top was over 0.1 eV lower (about 14% of a typical barrier) in 24, and that much higher in 11. Only 10 of the lower ones were converged saddles that lead to the products, and those were at most 0.5 eV lower.", "As a test of the program alone, VASP made r²SCAN+rVV10 single points on the same structures for 1099 steps of smaller fragments without spin. Its barriers differed from our DFT code's by a mean 0.004 eV (0.6% of their mean size), and by at most 0.03."], "outcome": "The top is a saddle that was converged on DFT's forces, with a negative curvature along its mode. DFT relaxations from its two sides gave the structures before and after it. Those could stop at 0.05 eV/Å, so either may be a shelf and no true minimum.", "top_above_the_reactants_eV": {"rev-vdW-DF2": 1.36, "r²SCAN+rVV10": 1.39, "optB88-vdW": 1.49, "RPBE": 1.44, "range": "0.13 eV, 9% of their mean size (0.13 eV without RPBE)"}, "reaction_energy_eV": {"rev-vdW-DF2": 0.21, "r²SCAN+rVV10": 0.45, "optB88-vdW": 0.17, "RPBE": 0.45, "range": "0.28 eV, 88% of their mean size (0.28 eV without RPBE)", "signs": "agree"}, "rates": {"about": "By transition-state theory, at kT/h over the highest in free energy of the top and the two sides, with no tunnelling, diffusion or count of equivalent paths. Where two fragments meet, a constant is per site, and is to be multiplied by both coverages. The adsorbate's atoms vibrate harmonically on a rigid slab, with imaginary modes and those under 50 cm⁻¹ raised to that, which understates the entropy of what is loosely bound.", "°C": [200, 300, 400], "forward": {"rev-vdW-DF2_zero_point_change_to_the_top_eV": -0.04, "rev-vdW-DF2_prefactor_over_the_top_at_300_°C_per_s": "6.0e+12", "log10_rate_constant_per_s": {"rev-vdW-DF2": [-1.3, 1.2, 2.9], "r²SCAN+rVV10": [-1.6, 0.9, 2.7], "optB88-vdW": [-2.6, 0.1, 2.0], "RPBE": [-2.1, 0.5, 2.4], "range": [1.3, 1.1, 0.9], "range_without_RPBE": [1.3, 1.1, 0.9]}}, "backward": {"rev-vdW-DF2_zero_point_change_to_the_top_eV": -0.16, "rev-vdW-DF2_prefactor_over_the_top_at_300_°C_per_s": "5.3e+13", "log10_rate_constant_per_s": {"rev-vdW-DF2": [3.1, 5.0, 6.4], "r²SCAN+rVV10": [5.4, 6.9, 8.0], "optB88-vdW": [1.3, 3.5, 5.1], "RPBE": [4.9, 6.5, 7.6], "range": [4.1, 3.4, 2.9], "range_without_RPBE": [4.1, 3.4, 2.9]}}}, "in_rev-vdW-DF2": {"apart": {"Cu(iPr-amd)*": "Cu to 3 Al and 2 Cu; N to 1 Al", "H*": "H to 1 Al", "Cu*": "Cu to 3 Al and 2 Cu", "HiPr-amd*": "C to 1 Al; N to 1 Al (×2)"}, "along_the_path": {"before": {"eV_against_the_top_on_the_structures_mesh": -0.91, "parting_Cu1–N18_Å": 1.94, "forming_N18–H29_Å": 2.67, "bonded": "Cu to 3 Al and 2 Cu; N to 1 Al; H to 1 Cu"}, "top": {"eV_against_the_top_on_the_structures_mesh": 0.0, "parting_Cu1–N18_Å": 2.07, "forming_N18–H29_Å": 1.41, "bonded": "Cu to 3 Al and 2 Cu; N to 1 Al; H to 1 Cu"}, "after": {"eV_against_the_top_on_the_structures_mesh": -0.62, "parting_Cu1–N18_Å": 3.55, "forming_N18–H29_Å": 1.04, "bonded": "Cu to 3 Al and 2 Cu; N to 1 Al"}}, "at_the_top": {"bonds_to_the_slab_Å": {"Cu1–Cu(s)": [2.4, 2.58], "Cu1–Al(s)": [2.4, 2.51, 2.62], "N7–Al(s)": [2.01], "H29–Cu(s)": [1.83]}, "own_bonds_Å": {"C2–C6": 1.51, "C6–N7": 1.33, "N7–C8": 1.49, "C8–C10": 1.53, "C8–C14": 1.53, "Cu1–N18": 2.07, "C6–N18": 1.35, "N18–C19": 1.48, "C19–C21": 1.53, "C19–C25": 1.53, "Cu1–H29": 1.8}, "bader_charge_e": -0.98, "bader_charges_e": {"Cu1": -0.42, "C2": 0.02, "C6": 1.0, "N7": -1.33, "C8": 0.32, "C10": 0.01, "C14": 0.01, "N18": -1.07, "C19": 0.35, "C21": 0.01, "C25": 0.02}, "work_function_eV": {"clean": 4.1, "with_it": 3.12}, "d_band_centre_of_the_bonded_atoms_when_clean_eV": -3.66, "largest_move_of_a_slab_atom_Å": 0.58, "wavenumbers_cm-1": "1207i 39 53 59 68 97 107 114 130 146 154 161 173 177 212 216 221 242 248 285 298 323 376 405 420 466 485 500 579 667 774 801 835 870 897 900 915 925 926 974 1004 1013 1054 1104 1112 1116 1137 1157 1169 1294 1304 1321 1335 1345 1348 1352 1367 1369 1396 1416 1422 1424 1428 1430 1440 1446 1448 1450 1456 1496 2850 2917 2930 2935 2940 2940 2954 2985 2987 3001 3003 3005 3008 3010 3012 3019 3131", "structure_Å": "Cu1 0.00 0.00 1.01; C2 -1.30 1.67 4.75; H3 -2.03 0.97 5.19; H4 -1.65 2.68 4.95; H5 -0.34 1.52 5.27; C6 -1.15 1.40 3.28; N7 -1.29 2.33 2.34; C8 -1.30 3.78 2.69; H9 -1.23 4.27 1.70; C10 -2.63 4.30 3.27; H11 -2.78 4.05 4.33; H12 -2.65 5.40 3.19; H13 -3.48 3.90 2.70; C14 -0.06 4.24 3.45; H15 0.85 3.82 2.99; H16 -0.06 3.96 4.51; H17 0.02 5.34 3.39; N18 -0.86 0.13 2.89; C19 -0.81 -0.99 3.85; H20 -0.46 -0.59 4.81; C21 0.23 -2.02 3.39; H22 1.21 -1.55 3.21; H23 -0.09 -2.53 2.47; H24 0.35 -2.79 4.16; C25 -2.19 -1.63 4.03; H26 -2.52 -2.08 3.08; H27 -2.94 -0.90 4.33; H28 -2.14 -2.43 4.78; H29 -1.63 -0.20 1.76; Cu(s) -0.33 0.25 -1.35; Al(s) -0.49 -2.07 -0.32; Al(s) -1.59 1.98 0.38; Cu(s) -2.36 -0.50 0.11; Al(s) 2.04 0.98 0.21"}}, "notes": ["Whatever has over nine atoms other than H is in a wider cell than the rest. Each energy is taken against its own cell's clean slab."], "run_times": ["a search for a fragment's poses with the learned potential PET-MAD (166 atoms): 2,278 s on 16 vCPUs (AMD EPYC).", "a search for a step's saddles with the learned potential PET-MAD (167 atoms): 3,084 s on 16 vCPUs (Intel Xeon).", "rev-vdW-DF2 search for a saddle and its ends in our DFT code, with the learned potential PET-MAD choosing the steps, 2 runs (167 atoms): 3,526 to 4,466 s each on 16 vCPUs (Intel Xeon).", "rev-vdW-DF2 relaxation of a slab in our DFT code (138 atoms): 83 s on 16 vCPUs (AMD EPYC).", "rev-vdW-DF2 single point on a slab in our DFT code, with a search for lower electronic states, 3 runs (138 to 167 atoms): 58 to 3,575 s each on 16 vCPUs (AMD EPYC, Intel Xeon).", "r²SCAN+rVV10 single point on a slab in our DFT code, with a search for lower electronic states, 2 runs (138 to 167 atoms): 311 to 1,212 s each on 16 vCPUs (AMD EPYC, Intel Xeon).", "optB88-vdW single point on a slab in our DFT code, with a search for lower electronic states, 2 runs (138 to 167 atoms): 97 to 238 s each on 16 vCPUs (AMD EPYC, Intel Xeon).", "RPBE single point on a slab in our DFT code, with a search for lower electronic states, 2 runs (138 to 167 atoms): 108 to 166 s each on 16 vCPUs (Intel Xeon).", "searches for saddles and their ends with a learned potential, and not DFT (167 atoms): 18 s on one shared H100.", "rev-vdW-DF2 force constants of an adsorbate by finite differences in our DFT code, 5 runs (167 atoms): 1,313 to 3,731 s each on 16 vCPUs (AMD EPYC, Intel Xeon)."]}